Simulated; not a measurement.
{"formula": "InP", "crystal": "InP", "space_group": "F-43m", "property": "how much a point defect lowers the lattice thermal conductivity", "of": {"defect": "Ni on In's site", "site": "4a (0, 0, 0)", "charge": -1, "unpaired_electrons": 2, "guest's_distance_from_that_site_in_r²SCAN_Å": 0.09, "masses_amu": {"Ni": 58.7, "In": 114.8}, "1e20_per_cm3_as_percent_of_the_atoms": 0.26}, "series": ["Defects on In's site in InP, at a charge of −1, as scatterers of heat", "Ni on In's site in InP, at each charge, as a scatterer of heat", "Ni on In's site in different crystals, at a charge of −1, as a scatterer of heat"], "method": {"programs": "VASP 6.6.1 for the forces, phono3py 4.13 for three-phonon scattering and the Boltzmann equation, FourPhonon 1.3 for four-phonon scattering, and our own scripts for the sum over the three lowest branches, isotope scattering (by Tamura's formula), relaxations, force constants and T-matrix", "steps": ["The defect's spin and starting structure were taken from a separate search of ours in VASP, among several structures. By that search's energies in r²SCAN+rVV10, set against HSE06's band edges, this is its stable charge for Fermi levels from 0.61 to 1.42 eV above the valence-band top, in a gap of 1.42 eV.", "It was relaxed in r²SCAN in supercells of 64 and 216 sites, and from r²SCAN's structure in HSE06 and in PBEsol in 64, each at that method's own lattice constants, in a uniform background charge, with its spin held. Since one k-point can distort a defect in the small supercell, r²SCAN relaxed it there with 4 symmetric ones, and the force that one alone then leaves was taken out of the other two methods' relaxations. Its distances and stretching constants are given for the large supercell in r²SCAN, and for the small one in the other two. ", "In each of those, force constants were calculated for the guest and its first neighbours, and for any far-moved or spin-bearing atoms and their neighbours, by moves of ±0.02 Å, with symmetry used for equivalent atoms. In r²SCAN's small supercell that was done for the nearest 17 atoms, out to about the second neighbours, and every method takes the outer ones' part from there. HSE06 and PBEsol take the change from the small supercell to the large one from r²SCAN. Further out, to about 12 Å, the change in the force constants comes from the defect's strain and the pure crystal's third-order constants.", "Each phonon's rate of scattering is the T-matrix's, which holds to all orders for one defect in an endless crystal (after Mingo and others, 2010). It's averaged over the defect's orientations, multiplied by the concentration, and added to the phonon's other rates. A rate that is given for a frequency is a weighted mean over the phonons within about 12% of it, each scaled to it as the fourth power (or within about 20% and as the square, for the pure crystal's). So near a sharp resonance it can be far from the rate at that very frequency. Mass and bonds interfere, so their separate parts don't add up to the whole. A resonance here is a frequency at which one scattering channel's phase shift rises through an odd multiple of π/2, where that channel scatters as strongly as it can. It may be sharp or very broad, and is counted only if the shift goes on by at least 0.1π before it falls back. The shifts are found with the crystal's spectrum smoothed over about 0.2% of its highest frequency, so a resonance that needs a sharper feature of that spectrum, such as a flat band's edge, isn't counted. In 200 tests on coarser grids of frequencies and wavevectors, 96% gave the same result within 3%. In the others the lowest resonance moved by up to 60%, or was found on only one grid.", "The pure crystal was relaxed in each method, at 0 K and with no thermal expansion. HSE06's was relaxed in r²SCAN with the hybrid's change in the forces and stress added, as found in a supercell of 64 atoms.", "Its harmonic force constants come from moving each atom by ±0.02 Å, in r²SCAN in a supercell of 216 atoms. HSE06's and PBEsol's are those, plus the method's own difference from r²SCAN in 64 atoms. Each supercell has one k-point, away from Γ, and a cutoff of 420 eV. The host's In has its d shell in the PAW core. The dipoles' long-range part has VASP's Born charges in PBEsol, and the electronic permittivity in r²SCAN from our DFT code. It's multiplied by 1.01 in HSE06 and 0.87 in PBEsol, as fitted to their distant force constants.", "Its third- and fourth-order constants were fitted to the forces in small, randomly shaken supercells, in r²SCAN and in PBEsol. HSE06 has no fit of its own. It takes r²SCAN's, with the third order multiplied by 1.04, the ratio of the two methods' cubic forces in one shaken supercell.", "The conductivity is the lattice's alone, with three-phonon, four-phonon and natural isotope scattering, and is a mean over directions unless one is named. Relaxation times were summed over a mesh of 29,791 wavevectors, except in the three lowest branches, which our own script summed over 6,000 distinct ones that crowd towards Γ. There the three- and four-phonon rates are interpolated, with the three-phonon ones near Γ calculated on meshes two and four times as fine. For longer waves than were calculated, both are taken to fall as the square of the frequency. What the full solution of the Boltzmann equation adds to the relaxation times' result was taken from a mesh of 9,261 wavevectors, and the tunnelling between branches was added."], "known_error": "This method missed our pass mark against measurements at 300 K. For 11 impurities that give few free carriers, r²SCAN's added thermal resistivity is typically off by a factor of 1.6, either way, where the mark was 1.5. The worst three are off by 2.5 to 3, and the conductivity itself typically by 22%. Of 21 pairs of their samples that differ clearly, 15 are in the right order. A twelfth impurity gave no result. It's much worse for dopants that give free carriers. For five in Si, 3C-SiC and GaN, the measured added resistivity is typically four times r²SCAN's, and can be far more, probably because the carriers' own scattering is left out. So these values aren't those of a crystal with that many free carriers. The change in the force constants is cut off beyond the nearest atoms, in every method alike. Against r²SCAN's own forces for a frozen sound wave, on ten dopants, that put the bonds' part of the scattering off by about 10% in the middle of the acoustic band, and by a typical factor of 1.5 (2.7 at worst) at the lowest frequencies tested, either way. Against published calculations of 12 defects, r²SCAN's added resistivity is within 40% for nine. For three shallow dopants it's about two to four times smaller than theirs, which we haven't explained."}, "results": {"r²SCAN": {"mean_conductivity_at_300_K_without_free_carriers_W_per_m_K": {"pure": 63.4, "1e17 per cm³": 62.8, "1e18 per cm³": 58.1, "1e19 per cm³": 40.1, "1e20 per cm³": 17.7, "1e21 per cm³": 6.01}, "defects_per_cm3_that_lower_it_by": {"a tenth": 1.2e+18, "half": 2.2e+19}, "with_1e20_defects_per_cm3": {"fall_at_300_K_percent": 72, "added_thermal_resistivity_at_300_K_m_K_per_kW": 41, "conductivity_at_300_K_with_part_of_the_scattering_W_per_m_K": {"the change of mass alone": 42.5, "the change of the bonds alone": 19.7}, "other_conductivities_W_per_m_K": {"at 200 K": {"pure": 114, "with_defects": 23.4}, "at 400 K": {"pure": 41.8, "with_defects": 14.5}, "at 600 K": {"pure": 23.1, "with_defects": 10.7}, "with boundaries that limit free paths to 20 nm, at 300 K": {"pure": 5.05, "with_defects": 3.48}, "with boundaries that limit free paths to 100 nm, at 300 K": {"pure": 14.2, "with_defects": 6.67}, "with boundaries that limit free paths to 1000 nm, at 300 K": {"pure": 36.9, "with_defects": 10.6}}, "below_which_half_of_the_heat_is_carried_by_relaxation_times_at_300_K": {"frequency_THz": {"pure": 1.5}, "free_path_nm": {"pure": 620}}, "mean_scattering_rates_of_phonons_at_300_K_per_ns": {"0.5 THz": {"by_the_defects": 0.49, "by_their_mass_alone": 0.012, "by_their_bonds_alone": 0.49, "in_the_pure_crystal": 1.2}, "1 THz": {"by_the_defects": 26, "by_their_mass_alone": 0.24, "by_their_bonds_alone": 32, "in_the_pure_crystal": 5.0}, "1.5 THz": {"by_the_defects": 82, "by_their_mass_alone": 1.9, "by_their_bonds_alone": 83, "in_the_pure_crystal": 5.9}, "2 THz": {"by_the_defects": 47, "by_their_mass_alone": 12, "by_their_bonds_alone": 45, "in_the_pure_crystal": 20}}}, "lowest_resonance": {"frequency_THz": 2.4}, "the_guest's_neighbours": [{"to": "4 P", "distance_Å": 2.31, "stretching_constant_eV_per_Å2": 4.2}], "In's_neighbours_in_the_pure_crystal": [{"to": "4 P", "distance_Å": 2.58, "stretching_constant_eV_per_Å2": 5.6}], "principal_stiffnesses_against_moving_that_atom_alone_eV_per_Å2": {"Ni": [6.5, 6.5, 8.4], "In in the pure crystal": [9.1, 9.1, 9.1]}}, "HSE06": {"no_result": "In HSE06 an atom moved 0.16 Å from its place in r²SCAN. "}, "PBEsol": {"no_result": "In r²SCAN, its distortion in the large supercell is much like that in the small one, but turned or mirrored. So the force constants that PBEsol takes from r²SCAN don't fit its own, and no values are given."}}, "agreement": "Fewer than two methods gave a result, so there's nothing to compare.", "structure": {"host": {"cell_in_Å": {"r²SCAN": {"a": 5.947}, "HSE06": {"a": 5.922}, "PBEsol": {"a": 5.932}}, "sites_in_r²SCAN": [["In", "4a", 0.0, 0.0, 0.0], ["P", "4c", 0.25, 0.25, 0.25]], "starting_structure": "a measured one from the Crystallography Open Database"}, "the_guest's_place_in_r²SCAN_as_fractions_of_the_cell": [0.992, 0.992, 0.008], "nearby_atoms_in_r²SCAN_in_Å_from_the_guest_with_x_along_a_and_y_in_the_plane_of_a_and_b": [["Ni", 0.0, 0.0, 0.0], ["P", 1.38, 1.38, 1.23], ["P", -1.33, -1.33, 1.33], ["P", -1.23, 1.38, -1.38], ["P", 1.38, -1.23, -1.38], ["In", -2.88, -2.88, -0.01], ["In", -2.88, 0.0, 2.88], ["In", -2.83, 0.08, -2.94], ["In", 2.94, 0.08, 2.83], ["In", 0.01, -2.88, 2.88], ["In", 2.94, -2.83, -0.08], ["In", 0.08, -2.83, -2.94], ["In", -2.83, 2.94, -0.08], ["In", 0.08, 2.94, 2.83], ["In", 2.96, 2.96, -0.03], ["In", 0.03, 2.97, -2.97], ["In", 2.96, 0.03, -2.96]]}, "notes": {"on all the methods": ["These values are for this defect alone, spread at random, with no clusters or precipitates. The higher concentrations may be far more than the crystal can dissolve.", "A charged defect comes with free carriers or with other defects that balance its charge, and their own scattering is left out, as is any heat that carriers conduct. For a shallow dopant, the free carriers can scatter more than the dopant does.", "The charge's pull on the ions is included only within the supercell. In 16 tests in r²SCAN, carrying it on to 11 Å by Coulomb's law typically raised the added resistivity by about 10% (from −4 to +21%), so it's probably a little low here, unless other charges screen that pull. The rates at the lowest frequencies typically rose by half, and at most nearly threefold, while some others fell. In 56 more tests it moved the lowest resonance by over 10% in about a tenth, and at most by a factor of two.", "Scattering by the defect's spin, or by its hopping between equivalent distortions, is left out.", "In r²SCAN the defect has less symmetry in the small supercell than in the large one. So where HSE06 and PBEsol split neighbours or stiffnesses that are alike in r²SCAN, that's probably their small supercell's doing.", "Spin–orbit coupling is left out.", "In r²SCAN, the added resistivity at 1e20 per cm³ changes by 2.5% without the finest mesh of wavevectors, by relaxation times, and by 7% if the second neighbours' own force constants come from the strain alone.", "In the small supercell, one k-point leaves a force of up to 0.44 eV/Å in r²SCAN on the structure that was relaxed with several. So the defect feels its periodic images strongly there, and the other methods' differences from r²SCAN are less sure.", "The pure crystal's own force constants and scattering rates were calculated once beforehand, in 161 core-hours, which the runs below leave out.", "VASP prints its BRMIX warning once in a charged cell's first, rough run, since that starts from neutral atoms' density. That one is harmless."]}, "run_times": ["r²SCAN relaxation in VASP, 6 runs (64 to 216 atoms): 1,281 to 8,045 s each on 32 vCPUs (AMD EPYC, Intel Xeon).", "r²SCAN relaxation in VASP (64 atoms): 640 s on 16 vCPUs (AMD EPYC).", "r²SCAN force constants in VASP, 3 runs (64 atoms): 1,576 to 2,481 s each on 16 vCPUs (AMD EPYC, Intel Xeon).", "the change in the force constants, and the supercell's stability, 4 runs: 2 s each on 4 vCPUs (AMD EPYC, Intel Xeon).", "r²SCAN force constants in VASP, 3 runs (216 atoms): 4,616 to 4,974 s each on 32 vCPUs (AMD EPYC).", "the T-matrix, and the Boltzmann equation in phono3py, 3 runs: 277 to 287 s each on 16 vCPUs (Intel Xeon).", "the scattering's phase shifts, for any resonances, 3 runs: 68 to 105 s each on 16 vCPUs (AMD EPYC).", "HSE06 relaxation in VASP, 3 runs (64 atoms): 1,716 to 6,156 s each on 32 vCPUs (AMD EPYC, Intel Xeon).", "HSE06 single point, with the orbitals' phases, in VASP (64 atoms): 1,838 s on 32 vCPUs (AMD EPYC).", "HSE06 force constants in VASP, 2 runs (64 atoms): 10,717 to 11,036 s each on 32 vCPUs (AMD EPYC, Intel Xeon).", "PBEsol relaxation in VASP (64 atoms): 399 s on 16 vCPUs (AMD EPYC).", "PBEsol force constants in VASP (64 atoms): 1,609 s on 16 vCPUs (Intel Xeon)."]}